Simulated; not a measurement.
{"formula": "CeCu3Cr4O12", "space_group": "Im-3", "property": "orbital make-up of the electronic states", "method": {"name": "r²SCAN+U (U = 1 eV on Ce and 1 eV on Cr), with Löwdin's projections of the states", "program": "dft", "known_error": "We haven't tested it with a U on an f shell, and without a U another choice of orbitals often changes a share by 10 to 60% of itself, and typically moves a centre by 0.1 eV, or by 0.3 for an early metal's d and 0.7 for a metal's p."}, "notes": ["The DFT code projects the states on free atoms' orbitals, made orthogonal by Löwdin's method, and our own script averages over energy, so counts and shares are approximate.", "A shell's centre is the mean energy of the middle 80% of its filled states, over all its element's atoms, and its marks are the means around their 10% and 90% points. Its count includes its share of the bonds, so a formally empty shell has one too.", "What a shell has below the lowest energy that is counted, as in the 2s bands of N, O and F, is left out, so its count can be short.", "Energies are from the Fermi level, and states are counted down to −12 eV. A shell may have gaps between its marks, so its centre is a mean and needn't be a level. Weight in a distant band can pull a mark far out, and the centre too.", "The U lowers the filled states of the shell that it acts on and raises the empty ones, so these figures depend on its size.", "Densities of states are of both spins, and are converged to about 5%, except beside narrow peaks and in dips. Those at the Fermi level are averaged over about 0.1 eV, so beside a steep edge they take in its tail.", "The rest of the states lies in shells that aren't named, such as most elements' outer s, or in no orbital, as between the atoms. Most metals' empty p shells aren't projected on, so their neighbours' counts and shares take in part of that weight.", "The d shell of Ce is wide enough to take in part of the neighbours' states, so its weight in the filled states and at the Fermi level can be too high.", "These states are calculated without spin–orbit coupling, which would split Ce 4f.", "The remaining notes are on the crystal's structure and ground state.", "r²SCAN binds monovalent Cu in oxides too weakly against divalent Cu and the metal, by about 0.1 eV for each Cu atom in our test against measurement. So it makes Cu₂O unstable against CuO and Cu, though the real one is stable.", "r²SCAN+U can choose the wrong magnetic order, or give one to a crystal that really has none."], "caution": "The crystal's structure or ground state is in some doubt; see the notes after the results.", "structure": {"cell": {"a": 7.302}, "sites": [["Ce", "2a", 0, 0, 0], ["Cu", "6b", 0, 0.5, 0.5], ["Cr", "8c", 0.25, 0.25, 0.25], ["O", "24g", 0, 0.1713, 0.3033]], "relaxed_in": "r²SCAN+U (U = 1 eV on Ce and 1 eV on Cr)", "starting_structure": "a calculated one from the Open Quantum Materials Database"}, "values": {"filled_shells": {"Ce 5d": {"electrons_per_atom": 1.3, "centre_eV": -4.52, "lower_mark_eV": -6.7, "upper_mark_eV": -1.8}, "Ce 4f": {"electrons_per_atom": 0.9, "centre_eV": -2.21, "lower_mark_eV": -4.9, "upper_mark_eV": -0.5}, "Cu 3d": {"electrons_per_atom": 9.2, "centre_eV": -3.12, "lower_mark_eV": -5.8, "upper_mark_eV": -1.6}, "Cr 3d": {"electrons_per_atom": 4.1, "centre_eV": -3.02, "lower_mark_eV": -6.2, "upper_mark_eV": -0.7}, "O 2p": {"electrons_per_atom": 4.9, "centre_eV": -4.23, "lower_mark_eV": -6.5, "upper_mark_eV": -1.6}}, "mean_states_per_eV_per_atom_in_ranges_from_the_fermi_level": {"−1.5 to 0 eV": 0.44, "−0.3 to 0 eV": 0.14, "0 to 0.3 eV": 0.4, "0 to 1.5 eV": 0.63}, "shares_at_the_fermi_level_percent": {"O 2p": 46, "Cu 3d": 31, "Cr 3d": 13, "Ce 4f": 6, "Ce 5d": 1, "the rest": 5}}, "ground_state": {"method": "r²SCAN+U", "program": "dft", "energy_above_hull_meV_per_atom": 1, "magnetic_order": "ferrimagnetic", "kind_of_order_is_decided_in_this_method": false}, "notes_on_the_results": {"notes": ["Within 1.5 eV of the Fermi level the density of states, per eV and atom and averaged over about 0.1 eV, is highest (2.74) at +0.75 eV. It stays above half of that from +0.63 to +0.88 eV. Within 1.5 eV of the Fermi level it is lowest (0.042) at the upper end of that range.", "The remaining notes are on the crystal's structure and ground state.", "The magnetic order is undecided, since the lowest states are too close to rank with confidence.", "In its magnetic order, a distortion strains the crystal by up to 0.5% and shifts atoms by up to 0.03 Å, which is averaged out in the structure that is given.", "The electrons with a U may settle in several states, and this is the lowest that a search found in this cell.", "The crystal comes out as a metal with its U, which suits insulators: a U favours moments, and an order of charges or orbitals that would open a gap can be missed."]}, "run_times": {"this_property": ["r²SCAN+U single point with density of states (20 atoms, 7×7×7 k-mesh, 13×13×13 k-mesh for the density of states, spin-polarised): 3.6 min on 16 vCPUs (AMD EPYC)."]}}